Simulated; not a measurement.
{"material": "amorphous SiO₂/largely crystalline HfO₂ with an oxide layer of 50% Ga and 50% Yb", "family": "dipole layers between amorphous silica and largely crystalline hafnia", "design": {"dopant": "Ga", "codopant": "Yb", "share": 50}, "added_cations_1e14_per_cm2": {"Ga": 3.63, "Yb": 3.63}, "method": "Learned potentials made this structure. NEP89 quenched the two films, and PET-MAD relaxed them, and then, with every mass set to 25 u, melted the middle of the stack at 5000 K, held it at 3200 K for 4.5 ps, cooled it to 1400 K in 9 ps and then to 100 K, and relaxed it. r²SCAN in VASP at 420 eV (PAW, Γ point, dipole correction) then relaxed it for up to 12 steps, towards 0.12 eV/Å. Atoms tagged 0 stayed where the potentials put them, and those tagged 2 moved as one body. A threshold shift is the vacuum step of a blank, which is the same stack with a layer of HfO₂, less this stack's. The learned potential is poor for open 4f shells, so it melted Lu in place of Yb, and only the DFT relaxation tells the two apart. There Yb is trivalent, with its 4f electrons held in the core, so their levels are left out of the gap. Our DFT code has no PAW file of Eu, Gd or Yb with 4f in the core, so VASP calculated these cells. The undoped ones are our DFT code's.", "check_against_measurements": "This method missed its check: for six elements, differences between mean shifts were 0.32 V off, where 0.25 was allowed and predicting no change gives 0.44. That supports a large change's direction, and not its size. The other quantities are unchecked. No measured shift was compared for Ga. No measured shift was compared for Yb.", "limits": "There is no silicon channel, gate metal or fixed charge, and the layer was put at the interface by hand. The potentials have no explicit long-range electrostatics. PET-MAD's energies favour large dipoles more than r²SCAN's do, so it probably exaggerates differences between layers. The slab's free faces can set its gap. The melt's height is fixed by an assumed volume for each oxide, which the added thickness mostly repeats.", "note": "This is one small glass. Its step scatters from glass to glass by 0.6 to 1.2 V, depending on the layer, so only the mean of many is a prediction. A state's shares are of its weight inside VASP's PAW spheres, and another division would give other shares.", "zero_of_the_shifts": "The blank only adds HfO₂ to HfO₂, which should shift nothing, yet its vacuum step lies 0.26 ± 0.05 V from that of the stack with no layer, for an unknown cause. So the zero of these shifts is unsure by about that much, and those from the blank were mostly more negative than the measured ones.", "threshold_shift_of_all_cells_V": {"mean": 0.029, "standard_error": 0.077, "cells": 128, "mean_from_the_stack_with_no_layer": 0.294}, "r2SCAN": {"vacuum_step_hafnia_less_silica_eV": -1.91, "slab_gap_eV": 3.993, "highest_filled_state_shares": {"O": 0.93, "Si": 0.0, "Hf": 0.05, "Ga": 0.01, "Yb": 0.01}, "lowest_empty_state_shares": {"O": 0.16, "Si": 0.0, "Hf": 0.79, "Ga": 0.04, "Yb": 0.0}, "threshold_shift_V": 0.265, "largest_force_left_eV_per_angstrom": 0.087, "dopants": {"Ga": {"effective_coordination_number": 4.15, "oxygen_bond_angstrom": 1.881, "share_of_its_oxygens_on_Si": 0.06, "share_of_its_oxygens_on_Hf": 0.81}, "Yb": {"effective_coordination_number": 5.21, "oxygen_bond_angstrom": 2.204, "share_of_its_oxygens_on_Si": 0.57, "share_of_its_oxygens_on_Hf": 0.48}}, "Si_O_Si_bridges": 42, "oxygens_on_one_Si": 12, "O_O_bonds": 0}, "structure_from_the_learned_potentials": {"cell_angstrom": [10.5, 10.5, 29.0], "elements": "O O O O O O Si Si Si O O O Si O Si Si Si Si O O O O O Si O O O Si O O Si O O O Si O O O Si O O Si O O O O O Si Si O Si O O O O O Si O O Si O Si O Si Si Si O O Si O O O O Hf Hf O Hf Hf O O Hf O O O Hf O O O O O O O Hf O Hf O O O O O Hf Hf O O O Hf Hf Hf O Hf O Hf O O O Hf O Hf O O O O O Hf O O O O O Hf O O Hf O Hf O O O Hf O O Hf Hf O Ga Ga Yb O O Ga O O O O O O Yb Yb O O Ga O O Yb", "tags": "11001100000011010001100001110101101101101100000100001011100001010101011112222112122221212122212121222122211211112112121221211112221211111111221211111111111111111111", "positions_angstrom": [[0.791, 7.009, 11.91], [2.84, 5.621, 10.801], [2.245, 6.961, 6.108], [9.739, 0.756, 5.321], [9.746, 0.627, 11.441], [7.014, 9.869, 10.38], [4.377, 3.445, 6.889], [8.325, 4.834, 6.67], [2.793, 5.748, 7.036], [3.972, 4.904, 6.257], [1.731, 2.239, 8.959], [9.006, 8.667, 5.649], [4.354, 1.534, 11.522], [3.84, 0.807, 12.864], [6.05, 4.673, 8.897], [8.765, 1.212, 12.576], [5.438, 9.182, 6.726], [8.047, 7.608, 6.446], [8.058, 1.578, 7.092], [3.44, 2.758, 10.98], [3.816, 7.993, 10.538], [2.16, 9.079, 7.858], [0.265, 2.458, 6.898], [9.608, 6.411, 8.68], [4.755, 3.789, 8.45], [6.956, 3.923, 10.047], [3.459, 6.813, 12.999], [0.681, 10.325, 11.371], [3.973, 8.956, 6.05], [9.227, 5.833, 12.923], [6.451, 1.424, 6.97], [8.212, 2.767, 12.145], [1.628, 5.026, 13.299], [10.213, 9.863, 7.528], [9.649, 6.91, 11.732], [0.793, 3.427, 11.176], [1.187, 9.284, 5.451], [5.415, 5.959, 9.678], [2.237, 4.285, 14.695], [9.506, 5.06, 7.782], [9.392, 6.192, 10.281], [2.18, 6.165, 12.186], [5.422, 9.258, 8.369], [1.712, 4.614, 7.508], [3.032, 2.526, 6.776], [6.487, 8.022, 6.319], [5.645, 2.652, 6.258], [3.881, 6.562, 9.864], [9.346, 2.083, 6.232], [3.34, 6.514, 8.349], [2.411, 8.58, 6.323], [6.914, 4.845, 7.516], [7.69, 0.047, 12.848], [8.411, 7.38, 8.055], [0.57, 9.384, 10.04], [9.714, 1.667, 13.828], [1.885, 2.47, 10.537], [0.404, 7.352, 8.452], [8.251, 6.157, 5.733], [1.647, 2.975, 7.53], [6.047, 0.08, 6.166], [7.349, 9.229, 11.876], [5.942, 1.275, 8.503], [6.733, 3.447, 11.592], [10.173, 9.781, 5.907], [5.775, 10.41, 9.446], [8.738, 3.546, 5.748], [4.557, 0.23, 10.508], [0.667, 8.96, 8.472], [5.847, 2.108, 11.658], [1.246, 9.753, 12.77], [6.784, 5.722, 14.796], [3.024, 0.934, 16.353], [2.034, 4.439, 22.146], [9.031, 4.433, 22.152], [0.282, 0.297, 21.855], [0.287, 7.022, 23.248], [0.11, 2.929, 19.571], [5.736, 1.214, 15.79], [7.285, 5.548, 21.868], [4.559, 2.009, 17.136], [7.285, 0.299, 21.862], [5.536, 5.878, 23.679], [0.266, 3.019, 21.664], [3.783, 1.769, 23.248], [8.784, 7.175, 19.179], [2.032, 0.629, 23.665], [0.01, 3.774, 17.672], [5.531, 3.067, 23.632], [3.588, 9.1, 17.601], [2.042, 8.322, 23.611], [3.801, 8.271, 21.659], [0.278, 1.77, 23.247], [0.361, 9.257, 17.934], [3.792, 7.024, 23.247], [2.023, 3.962, 19.842], [9.038, 8.32, 23.625], [7.377, 4.751, 17.965], [2.038, 5.882, 23.671], [2.026, 3.069, 23.614], [5.538, 9.684, 22.143], [0.213, 8.11, 19.525], [9.034, 0.624, 23.672], [3.787, 0.299, 21.853], [5.542, 8.32, 23.622], [7.162, 3.306, 19.378], [9.466, 0.308, 18.172], [5.537, 4.433, 22.155], [5.888, 7.42, 18.683], [2.106, 0.133, 18.007], [2.114, 9.163, 19.878], [4.998, 5.656, 13.898], [5.529, 0.624, 23.67], [1.39, 2.863, 14.616], [5.526, 9.506, 20.084], [7.281, 1.77, 23.254], [6.104, 2.014, 18.403], [9.033, 9.683, 22.145], [7.667, 9.828, 17.984], [9.04, 5.877, 23.676], [3.791, 3.02, 21.666], [3.419, 9.242, 14.52], [3.789, 5.546, 21.863], [9.254, 5.521, 18.083], [0.55, 0.951, 16.74], [5.403, 4.057, 20.084], [3.495, 1.404, 18.899], [9.025, 3.067, 23.63], [7.279, 3.017, 21.669], [2.035, 9.688, 22.139], [9.188, 9.564, 20.011], [0.284, 5.545, 21.862], [4.011, 8.227, 19.398], [8.71, 8.245, 11.852], [10.003, 2.355, 15.78], [9.098, 4.365, 19.986], [1.91, 5.14, 16.009], [8.817, 1.939, 19.2], [2.238, 5.139, 17.997], [0.626, 6.306, 18.658], [0.281, 8.27, 21.662], [7.29, 7.024, 23.254], [7.267, 8.595, 19.524], [7.291, 8.268, 21.664], [4.359, 8.606, 15.903], [8.584, 5.693, 14.717], [10.239, 3.787, 12.893], [9.383, 4.083, 14.958], [6.067, 8.515, 12.512], [6.921, 0.02, 16.378], [1.781, 0.956, 11.07], [0.75, 1.105, 19.236], [6.223, 8.824, 16.012], [3.762, 3.786, 17.774], [6.087, 4.6, 12.502], [3.315, 6.485, 18.847], [6.492, 6.683, 16.744], [2.324, 0.506, 14.298], [3.837, 4.147, 14.467], [8.535, 1.134, 16.418], [3.802, 3.096, 19.71], [8.784, 6.512, 16.369], [4.61, 6.742, 15.662], [4.019, 8.998, 12.352]]}, "structure_after_r2SCAN": {"cell_angstrom": [10.5, 10.5, 29.0], "elements": "O O O O O O Si Si Si O O O Si O Si Si Si Si O O O O O Si O O O Si O O Si O O O Si O O O Si O O Si O O O O O Si Si O Si O O O O O Si O O Si O Si O Si Si Si O O Si O O O O Hf Hf O Hf Hf O O Hf O O O Hf O O O O O O O Hf O Hf O O O O O Hf Hf O O O Hf Hf Hf O Hf O Hf O O O Hf O Hf O O O O O Hf O O O O O Hf O O Hf O Hf O O O Hf O O Hf Hf O Ga Ga Yb O O Ga O O O O O O Yb Yb O O Ga O O Yb", "tags": "11001100000011010001100001110101101101101100000100001011100001010101011112222112122221212122212121222122211211112112121221211112221211111111221211111111111111111111", "positions_angstrom": [[0.889, 7.063, 11.811], [2.912, 5.593, 10.753], [2.245, 6.961, 6.108], [9.739, 0.756, 5.321], [9.709, 0.726, 11.246], [7.085, 9.904, 10.326], [4.377, 3.445, 6.889], [8.325, 4.834, 6.67], [2.793, 5.748, 7.036], [3.972, 4.904, 6.257], [1.731, 2.239, 8.959], [9.006, 8.667, 5.649], [4.401, 1.514, 11.516], [3.855, 0.769, 12.829], [6.05, 4.673, 8.897], [8.81, 1.273, 12.462], [5.438, 9.182, 6.726], [8.047, 7.608, 6.446], [8.058, 1.578, 7.092], [3.488, 2.724, 10.954], [3.839, 7.992, 10.51], [2.16, 9.079, 7.858], [0.265, 2.458, 6.898], [9.608, 6.411, 8.68], [4.755, 3.789, 8.45], [6.977, 3.881, 9.982], [3.553, 6.804, 12.917], [0.611, 10.37, 11.322], [3.973, 8.956, 6.05], [9.32, 5.902, 12.841], [6.451, 1.424, 6.97], [8.238, 2.821, 12.071], [1.677, 5.052, 13.188], [10.213, 9.863, 7.528], [9.745, 6.978, 11.669], [0.864, 3.467, 11.118], [1.187, 9.284, 5.451], [5.455, 5.976, 9.662], [2.318, 4.29, 14.536], [9.506, 5.06, 7.782], [9.421, 6.191, 10.273], [2.252, 6.19, 12.108], [5.422, 9.258, 8.369], [1.712, 4.614, 7.508], [3.032, 2.526, 6.776], [6.487, 8.022, 6.319], [5.645, 2.652, 6.258], [3.921, 6.563, 9.835], [9.346, 2.083, 6.232], [3.34, 6.514, 8.349], [2.411, 8.58, 6.323], [6.914, 4.845, 7.516], [7.786, 0.073, 12.796], [8.411, 7.38, 8.055], [0.569, 9.399, 10.022], [9.816, 1.743, 13.655], [1.93, 2.459, 10.525], [0.404, 7.352, 8.452], [8.251, 6.157, 5.733], [1.647, 2.975, 7.53], [6.047, 0.08, 6.166], [7.446, 9.264, 11.81], [5.942, 1.275, 8.503], [6.759, 3.437, 11.526], [10.173, 9.781, 5.907], [5.81, 10.41, 9.426], [8.738, 3.546, 5.748], [4.611, 0.203, 10.513], [0.667, 8.96, 8.472], [5.891, 2.091, 11.665], [0.999, 9.798, 12.766], [6.86, 5.668, 14.651], [3.196, 0.883, 16.093], [2.206, 4.38, 21.827], [9.204, 4.374, 21.833], [0.455, 0.239, 21.535], [0.46, 6.964, 22.928], [0.248, 2.872, 19.278], [5.922, 1.261, 15.482], [7.458, 5.489, 21.548], [4.699, 2.002, 16.802], [7.458, 0.24, 21.542], [5.709, 5.82, 23.359], [0.439, 2.96, 21.344], [3.956, 1.711, 22.928], [8.947, 7.127, 18.939], [2.205, 0.571, 23.345], [0.126, 3.711, 17.401], [5.703, 3.008, 23.312], [3.704, 9.067, 17.376], [2.215, 8.264, 23.291], [3.974, 8.213, 21.34], [0.451, 1.712, 22.927], [0.527, 9.208, 17.65], [3.964, 6.966, 22.927], [2.17, 3.915, 19.548], [9.21, 8.261, 23.305], [7.555, 4.692, 17.682], [2.21, 5.824, 23.351], [2.198, 3.01, 23.294], [5.71, 9.625, 21.823], [0.377, 8.068, 19.226], [9.206, 0.566, 23.353], [3.959, 0.24, 21.533], [5.714, 8.262, 23.303], [7.324, 3.237, 19.063], [9.627, 0.243, 17.864], [5.709, 4.375, 21.836], [6.04, 7.378, 18.466], [2.26, 0.107, 17.72], [2.263, 9.142, 19.613], [5.068, 5.639, 13.769], [5.701, 0.565, 23.351], [1.474, 2.876, 14.472], [5.712, 9.485, 19.782], [7.454, 1.712, 22.935], [6.222, 1.985, 18.102], [9.205, 9.625, 21.826], [7.854, 9.716, 17.654], [9.213, 5.818, 23.357], [3.964, 2.961, 21.347], [3.349, 9.194, 14.347], [3.962, 5.488, 21.543], [9.395, 5.497, 17.827], [0.706, 0.888, 16.411], [5.587, 4.013, 19.781], [3.647, 1.369, 18.584], [9.197, 3.009, 23.311], [7.452, 2.958, 21.35], [2.208, 9.63, 21.82], [9.353, 9.523, 19.707], [0.456, 5.486, 21.542], [4.18, 8.211, 19.142], [8.82, 8.317, 11.766], [10.138, 2.394, 15.611], [9.255, 4.311, 19.692], [2.003, 5.168, 15.836], [8.969, 1.874, 18.912], [2.415, 5.135, 17.784], [0.774, 6.268, 18.382], [0.454, 8.211, 21.342], [7.462, 6.966, 22.934], [7.444, 8.561, 19.237], [7.464, 8.21, 21.345], [4.406, 8.6, 15.667], [8.665, 5.712, 14.583], [10.267, 3.843, 12.765], [9.485, 4.115, 14.843], [6.177, 8.517, 12.438], [7.059, 0.015, 16.098], [1.776, 0.965, 11.113], [0.886, 1.072, 18.903], [6.274, 8.844, 15.761], [3.914, 3.772, 17.482], [6.107, 4.624, 12.371], [3.478, 6.47, 18.633], [6.607, 6.731, 16.517], [2.223, 0.47, 14.155], [3.918, 4.123, 14.317], [8.682, 1.11, 16.182], [3.99, 3.045, 19.389], [8.875, 6.59, 16.192], [4.702, 6.737, 15.501], [4.145, 9.009, 12.281]]}, "run_times": ["melt and quench of 2 cells with the learned potential PET-MAD, 64 runs (164 atoms): 2,583 to 5,877 s each on 4 vCPUs (AMD EPYC, Intel Xeon).", "r²SCAN relaxation in VASP, 128 runs (164 atoms): 961 to 6,635 s each on 16 vCPUs (AMD EPYC, Intel Xeon).", "HSE06 single point in VASP, 4 runs (164 atoms): 1,147 to 1,885 s each on 16 vCPUs (AMD EPYC, Intel Xeon)."]}